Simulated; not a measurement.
{"formula": "La4FeO8", "space_group": "Cmmm", "property": "band gap", "method": {"name": "HSE06, without phonons or spin–orbit coupling", "program": "dft", "known_error": "In our tests on 44 magnetic insulators of 3d metals, HSE06 missed the measured gap, mostly an edge of absorption, by 0.7 eV on average, and was usually too wide."}, "notes": ["Whether the gap is direct is judged in the zone of the magnetic cell, which is twice as large as the crystal's primitive cell and folds its bands.", "Excitations within a partly filled d shell can absorb light far below this gap.", "The remaining notes are on the crystal's structure and ground state.", "r²SCAN+U can choose the wrong magnetic order, or give one to a crystal that really has none."], "structure": {"cell": {"a": 5.289, "b": 12.988, "c": 5.312}, "sites": [["La", "4i", 0, 0.3638, 0], ["La", "4j", 0, 0.1373, 0.5], ["Fe", "2a", 0, 0, 0], ["O", "4i", 0, 0.1744, 0], ["O", "4j", 0, 0.3135, 0.5], ["O", "8o", 0.2431, 0, 0.2383]], "relaxed_in": "r²SCAN+U (U = 2.5 eV on Fe)", "starting_structure": "a calculated one from the Alexandria database"}, "values": {"band_gap_eV": 3.35, "gap_type": "indirect", "least_direct_gap_eV": 3.39, "sizes_of_the_largest_moments_within_atomic_spheres_μB": {"Fe": 3.11, "O": 0.11}}, "ground_state": {"method": "r²SCAN+U", "program": "dft", "energy_above_hull_meV_per_atom": 82, "band_gap_eV": 2.38, "magnetic_order": "antiferromagnetic"}, "run_times": {"this_property": ["HSE06 single point with band energies (26 atoms, 18 k-points, bands at 5 k-points, spin-polarised): 54 s on 16 vCPUs (AMD EPYC)."]}}